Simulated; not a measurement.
{"formula": "Zn2V2O7", "space_group": "C2/c", "property": "refractive index and optical absorption", "method": {"name": "r²SCAN by independent particles, moved to HSE06's gap, without excitons, local fields, phonons or spin–orbit coupling", "program": "dft", "known_error": "In our tests on 54 crystals with direct gaps over 1.2 eV, it missed the refractive index measured below the gap by 3% on average, while Abbe numbers were about a quarter too high, and absorption near the edge was often only half the measured."}, "notes": ["The onsets share the error of HSE06's gap. In our tests on 35 oxides of early transition metals to which it gave over 4 eV, HSE06's gap was always wider than the measured one, mostly an edge of absorption, by 1.0 eV on average.", "Coordinates of k are in the reciprocal axes of the conventional cell.", "The remaining notes are on the crystal's structure and ground state.", "In our tests on thirteen oxides of pentavalent V, the gap in r²SCAN was from 13% narrower than the measured one to 30% wider, and more often wider."], "values": {"refractive_index_at_long_wavelengths": 2.05, "electronic_permittivity": 4.19, "refractive_index_at_589_nm": 2.12, "refractive_index_at_589_nm_by_polarisation": {"nearly perpendicular to the bc plane": 2.03, "along b": 2.15, "at 6° from c": 2.17}, "birefringence_at_long_wavelengths": 0.124, "birefringence_at_589_nm": 0.136, "abbe_number": 20, "onset_of_direct_absorption_at_1_per_μm_eV": 4.16, "onset_above_band_gap_eV": 0.12, "onset_of_direct_absorption_at_10_per_μm_eV": 4.32, "direct_absorption_at_589_nm_per_μm": 0, "efficiency_of_an_ideal_solar_cell_0.5_μm_thick_by_direct_absorption_percent": 0.0}, "structure": {"cell": {"a": 7.466, "b": 8.264, "c": 10.099, "beta": 111.62}, "sites": [["Zn", "8f", 0.1774, 0.0744, 0.4792], ["V", "8f", 0.2439, 0.2546, 0.7937], ["O", "4e", 0, 0.6887, 0.25], ["O", "8f", 0.1108, 0.0962, 0.1048], ["O", "8f", 0.2151, 0.2704, 0.3617], ["O", "8f", 0.2162, 0.4167, 0.1143]], "relaxed_in": "r²SCAN", "starting_structure": "a calculated one from the Materials Project"}, "ground_state": {"method": "r²SCAN", "program": "dft", "energy_above_hull_meV_per_atom": 0, "magnetic_order": "none"}, "notes_on_the_results": {"notes": ["Every transition is moved up by 1.25 eV, which makes the least direct gap 4.15 eV, as in HSE06. The band gap in HSE06 is 4.04 eV, and without phonons nothing is absorbed between the two.", "The transition across r²SCAN's least direct gap, at the zone-boundary point k = (0.5, 0.5, 0), is weak: its Kane energy 2|p|²/m is 0.30 eV, as a mean over polarisations. The first transition at that point whose mean Kane energy is 1 eV or more lies 1.21 eV higher.", "Some polarisation reaches 1 per μm at 4.15 eV, and at 4.26 eV all of them do, a spread of 0.11 eV.", "Up to 11 eV, the mean ε₂, smoothed, has peaks of 4.7 at 6.3 eV and 5.4 at 7.3 eV."]}, "run_times": {"this_property": ["HSE06 single point with band energies (22 atoms, 30 k-points, bands at 2 k-points): 52 s on 16 vCPUs (AMD EPYC).", "r²SCAN single point with independent-particle optics, 2 runs (22 atoms, 60 k-points): 16 s (1 k-point for the optics, 55 empty bands) and 6.8 min (84 empty bands) on 4 vCPUs (AMD EPYC).", "Together these used 42 vCPU-minutes."]}}